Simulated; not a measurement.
{"formula": "Mg2Co2Ge", "space_group": "P4/mbm", "property": "plasma frequency and Fermi velocity", "method": {"name": "r²SCAN", "program": "The DFT code and BoltzTraP2 26.3.1", "known_error": "In our tests on 28 metals, its plasma frequencies missed the measured ones by 13% in the median and were mostly too high, most of all in the magnets Fe and FeSn, at 1.7 and 2.6 times the measured."}, "notes": ["BoltzTraP2 interpolated the bands from 189 irreducible k-points. The sums over the Fermi surface are at 300 K, without spin–orbit coupling. The plasma frequency is Drude's, unscreened. All electrons are taken to have one mean free path λ, which isn't calculated. Correlations that make electrons heavier are left out.", "These are the figures of the magnetic order that is given, and can change much with that order.", "The remaining notes are on the crystal's structure and ground state.", "r²SCAN puts the magnetic metals Cr, Fe and Co too low in energy beside many of their compounds, so one that has been made can seem unstable, most of all where that element is among its competing phases.", "r²SCAN can give a metal moments that are too large, or that the real one lacks, and can choose the wrong order."], "structure": {"cell": {"a": 5.952, "c": 4.255}, "sites": [["Mg", "4g", 0.1692, 0.6692, 0], ["Co", "4h", 0.3674, 0.8674, 0.5], ["Ge", "2b", 0, 0, 0.5]], "relaxed_in": "r²SCAN", "starting_structure": "a calculated one from the Alexandria database"}, "values": {"plasma_frequency_eV": 1.86, "rms_fermi_velocity_1e5_m_per_s": 1.59, "resistivity_times_mean_free_path_1e-16_ohm_m2": 26.0, "lowest_plasma_frequency_eV": 1.28, "highest_plasma_frequency_eV": 2.09, "resistivity_times_mean_free_path_along_best_axis_1e-16_ohm_m2": 20.5, "resistivity_times_mean_free_path_along_worst_axis_1e-16_ohm_m2": 55.7}, "ground_state": {"method": "r²SCAN", "program": "dft", "energy_above_hull_meV_per_atom": 168, "magnetic_order": "antiferromagnetic"}, "notes_on_the_results": {"notes": ["The plasma frequency is 2.09 eV in the ab plane and 1.28 along c, with a root mean square of 1.86. On their own k-mesh, these sums have 0.79 states per eV and atom at the Fermi level.", "The resistivity times λ is 20.5 × 10⁻¹⁶ Ω m² in the ab plane and 55.7 along c, with a harmonic mean of 26.0."]}, "run_times": {"this_property": ["r²SCAN single point with band energies, 5 runs (20 atoms, 294 k-points, spin-polarised): from 29 s (bands at 39 k-points) to 93 s (bands at 320 k-points) on 16 vCPUs (AMD EPYC), summing to 5.1 min.", "BoltzTraP2, band interpolation and Boltzmann transport, 3 runs (20 atoms, 18 bands): from 4 s (39 irreducible k-points) to 4 s (189 irreducible k-points) on 4 vCPUs (Intel Xeon), summing to 12 s.", "Together these used 83 vCPU-minutes."]}}